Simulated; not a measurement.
{"material": "amorphous Al₅₃Hf₄₇ oxide", "family": "amorphous high-κ oxides", "design": {"base": "Al", "second": "Hf", "second_percent": 47, "third": null, "third_percent": 0, "fourth": null, "fourth_percent": 0, "nitrogen": 0}, "nominal_atomic_percent": {"Al": 19.38, "Hf": 17.18, "O": 63.44}, "method": "One cell of this glass, which learned potentials quenched from the melt and DFT then relaxed. One cell's values scatter about the glass's. Springs kept the hot anions from pairing. So fast a quench leaves more disorder than a real glass has, and the composition may really crystallise or unmix. VASP then calculated the cells in r²SCAN+rVV10 at one k-point, without spin. A cell counts as relaxed if no force is over 0.15 eV/Å. A learned potential proposes how the ions follow a strain or a field, and directions in which it slides are pinned. That can leave one cell's modulus a fifth too high. The moduli are Voigt's averages, an upper bound. Neighbours are counted within 1.32 times the cation's usual distance to its three nearest anions, and their means are over the cations. The mean bond length averages each kind of bond's median. The formation energy is from the elements' crystals and molecules, whose runs had their own cutoff and k-meshes, with no correction. The electrons' responses are plain r²SCAN's. The spectrum is of independent electrons on a finer mesh, with the empty bands raised by HSE06's shift. Tauc's line is fitted where α is 30,000 to 200,000 per cm, and no gap is given where it ends well below the cells' lowest transitions. The index is at 633 nm, from ε∞ in a finite field, with that spectrum's dispersion.", "check_against_measurements": {"summary": "Against measurements on dense films and bulk glasses of oxides and oxynitrides, this method's mean error, and its root-mean-square error in a change, were: density 1% low and 5% (45 cases); Young's modulus 18% low and 21% (29 cases); index 1% high and 3% (34 cases); dielectric constant κ 3% low and 37% (76 cases); Tauc gap 13% low and 23% (31 cases, and 1 with no value). Over amorphous materials of all sorts, they were 1% high and 2% for 50 bond lengths, and 1% high and 13% for 53 coordination numbers. No formation energy or thermal conductivity was compared.", "properties": {"density": {"bar": "met", "least_change_taken_as_resolved": "12%"}, "Young's modulus": {"bar": "missed, with an error in a change of 21% (23% among films), against a bar of 11% and 64% for predicting no change", "least_change_taken_as_resolved": "26%"}, "refractive index": {"bar": "missed, with an error in a change of 4.1% among films, against a bar of 3.5% and 19% for predicting no change", "least_change_taken_as_resolved": "7%"}, "dielectric constant κ": {"bar": "missed, with an error in a change of 37% (45% among films), against a bar of 15% and 90% for predicting no change", "least_change_taken_as_resolved": "57%"}, "Tauc gap": {"bar": "missed, with an error in a change of 23%, against a bar of 9% and 39% for predicting no change", "least_change_taken_as_resolved": "26%"}, "mean bond length": {"bar": "missed, with an error in a change of 2.7% among films, against a bar of 2% and 22% for predicting no change", "least_change_taken_as_resolved": "4%"}, "mean coordination number": {"bar": "missed, with an error in a change of 13% (15% among films), against a bar of 10% and 69% for predicting no change", "least_change_taken_as_resolved": "17%"}}}, "atoms_in_the_cell": {"Al": 20, "Hf": 18, "O": 66}, "density_g_per_cm3": 6.431, "youngs_modulus_gpa": 131.338, "mean_coordination": 5.263, "mean_bond_length_angstrom": 1.967, "formation_energy_ev_per_atom": -3.471, "static_dielectric_constant": 11.585, "refractive_index": 1.877, "tauc_gap_ev": 5.868, "bulk_modulus_gpa": 110.752, "shear_modulus_gpa": 50.423, "electronic_dielectric_constant": 3.442, "hse06_gap_between_levels_at_gamma_ev": 5.433, "failures": [], "structure_from_the_learned_potential": {"cubic_cell_side_angstrom": 10.762, "positions_angstrom": {"Al": [[7.416, 5.581, 3.749], [1.339, 2.892, 1.6], [6.085, 1.825, 9.431], [9.998, 6.797, 4.409], [6.385, 0.179, 2.477], [9.616, 8.417, 9.07], [2.524, 4.135, 8.293], [2.56, 6.175, 10.541], [1.867, 7.462, 5.757], [6.591, 3.007, 4.239], [8.359, 8.434, 1.017], [4.569, 2.613, 6.866], [1.788, 9.204, 9.682], [9.355, 3.096, 6.53], [10.654, 5.756, 0.796], [7.919, 4.089, 0.531], [8.562, 0.399, 8.148], [6.574, 7.877, 9.937], [1.298, 4.628, 5.753], [10.035, 9.033, 6.213]], "Hf": [[3.466, 9.366, 3.391], [10.203, 5.051, 8.684], [4.231, 7.357, 8.223], [0.79, 0.601, 4.231], [3.534, 0.68, 0.733], [5.695, 4.89, 9.471], [4.489, 5.269, 5.503], [0.431, 8.702, 1.637], [6.828, 8.425, 4.693], [0.535, 1.635, 9.214], [8.267, 0.667, 4.765], [2.44, 10.667, 6.778], [9.892, 3.378, 3.403], [5.65, 10.001, 7.281], [5.433, 6.633, 1.651], [7.602, 6.4, 7.115], [9.119, 1.03, 1.007], [2.703, 6.152, 2.868]], "O": [[7.199, 6.32, 9.082], [7.153, 10.22, 5.918], [6.688, 4.213, 3.054], [9.342, 4.865, 10.548], [5.059, 6.814, 10.179], [2.292, 9.914, 0.41], [2.166, 2.66, 9.097], [1.143, 4.921, 7.52], [8.786, 3.048, 1.655], [8.905, 7.691, 5.571], [5.001, 9.031, 4.593], [9.578, 6.926, 8.131], [8.182, 8.676, 9.978], [3.729, 9.11, 7.241], [3.88, 7.898, 2.052], [6.5, 1.359, 3.783], [9.394, 9.616, 7.753], [4.301, 0.88, 6.909], [0.35, 1.905, 0.463], [10.617, 7.973, 3.359], [9.588, 1.239, 3.197], [0.479, 4.462, 1.978], [6.591, 8.203, 0.939], [10.681, 3.578, 5.374], [6.828, 0.569, 8.405], [3.568, 5.493, 1.154], [0.203, 8.67, 10.117], [7.036, 7.128, 3.058], [2.703, 10.681, 4.783], [2.456, 7.761, 4.146], [6.678, 5.929, 5.312], [8.67, 4.657, 7.14], [6.378, 8.063, 6.764], [4.789, 0.945, 10.126], [3.244, 6.624, 6.508], [8.825, 1.397, 6.717], [7.204, 0.713, 1.04], [7.476, 9.848, 3.379], [2.568, 4.862, 4.494], [6.565, 5.219, 0.65], [2.629, 7.673, 9.424], [0.988, 2.38, 3.268], [1.436, 6.897, 1.271], [9.587, 7.172, 1.119], [5.276, 3.06, 8.396], [0.581, 6.278, 5.409], [0.954, 5.438, 10.091], [1.449, 10.108, 2.758], [9.172, 5.38, 3.761], [3.532, 5.225, 9.224], [9.345, 0.821, 9.682], [3.243, 3.772, 6.699], [1.567, 10.656, 8.678], [9.945, 10.261, 4.979], [7.023, 3.177, 10.076], [5.452, 5.668, 7.494], [5.528, 8.893, 8.956], [4.631, 5.961, 3.586], [8.303, 2.883, 4.85], [1.04, 8.842, 6.461], [2.946, 2.426, 1.293], [4.647, 10.688, 2.229], [0.998, 1.121, 6.209], [5.415, 3.356, 5.49], [9.466, 9.811, 1.392], [10.227, 3.015, 8.213]]}}, "structure_relaxed_by_dft": {"cubic_cell_side_angstrom": 10.748, "positions_angstrom": {"Al": [[7.408, 5.569, 3.743], [1.361, 2.902, 1.6], [6.081, 1.819, 9.417], [9.993, 6.785, 4.396], [6.373, 0.161, 2.452], [9.591, 8.404, 9.061], [2.519, 4.137, 8.291], [2.563, 6.177, 10.53], [1.865, 7.446, 5.757], [6.565, 2.999, 4.207], [8.343, 8.433, 1.041], [4.562, 2.612, 6.851], [1.781, 9.183, 9.668], [9.33, 3.089, 6.519], [10.642, 5.759, 0.788], [7.906, 4.086, 0.535], [8.549, 0.395, 8.133], [6.557, 7.876, 9.941], [1.3, 4.608, 5.751], [10.023, 9.024, 6.201]], "Hf": [[3.46, 9.354, 3.388], [10.184, 5.037, 8.67], [4.238, 7.341, 8.212], [0.793, 0.605, 4.236], [3.52, 0.677, 0.722], [5.683, 4.879, 9.465], [4.487, 5.261, 5.494], [0.446, 8.704, 1.623], [6.818, 8.401, 4.69], [0.534, 1.627, 9.2], [8.253, 0.664, 4.749], [2.447, 10.65, 6.778], [9.888, 3.378, 3.399], [5.64, 9.984, 7.264], [5.414, 6.619, 1.658], [7.592, 6.394, 7.114], [9.119, 1.036, 1.008], [2.681, 6.144, 2.869]], "O": [[7.175, 6.326, 9.079], [7.149, 10.193, 5.903], [6.658, 4.22, 3.036], [9.332, 4.86, 10.54], [5.046, 6.81, 10.177], [2.274, 9.886, 0.421], [2.16, 2.659, 9.091], [1.14, 4.921, 7.516], [8.778, 3.052, 1.661], [8.897, 7.686, 5.554], [4.993, 9.027, 4.599], [9.55, 6.916, 8.118], [8.168, 8.666, 9.984], [3.724, 9.092, 7.225], [3.857, 7.884, 2.046], [6.496, 1.349, 3.751], [9.369, 9.598, 7.74], [4.298, 0.881, 6.899], [0.361, 1.912, 0.467], [10.639, 7.952, 3.352], [9.588, 1.241, 3.195], [0.496, 4.477, 1.984], [6.571, 8.204, 0.955], [10.662, 3.563, 5.372], [6.819, 0.565, 8.386], [3.561, 5.481, 1.154], [0.196, 8.653, 10.102], [7.033, 7.112, 3.05], [2.692, 10.652, 4.789], [2.461, 7.751, 4.152], [6.669, 5.934, 5.299], [8.643, 4.643, 7.132], [6.377, 8.05, 6.759], [4.769, 0.94, 10.092], [3.247, 6.615, 6.499], [8.805, 1.39, 6.7], [7.203, 0.715, 1.028], [7.469, 9.819, 3.357], [2.562, 4.851, 4.49], [6.553, 5.214, 0.642], [2.627, 7.663, 9.41], [0.995, 2.382, 3.259], [1.441, 6.893, 1.253], [9.577, 7.168, 1.128], [5.275, 3.056, 8.38], [0.582, 6.258, 5.403], [0.957, 5.426, 10.074], [1.454, 10.106, 2.757], [9.162, 5.367, 3.756], [3.533, 5.224, 9.212], [9.336, 0.824, 9.667], [3.233, 3.77, 6.695], [1.566, 10.636, 8.675], [9.935, 10.249, 4.969], [7.019, 3.168, 10.066], [5.451, 5.654, 7.479], [5.522, 8.881, 8.937], [4.613, 5.963, 3.583], [8.275, 2.882, 4.833], [1.037, 8.827, 6.461], [2.971, 2.432, 1.302], [4.635, 10.663, 2.211], [0.997, 1.127, 6.222], [5.4, 3.348, 5.471], [9.468, 9.808, 1.397], [10.206, 3.009, 8.2]]}}, "run_times": ["melt and quench on the learned potential PET-MAD-S 1.6 (with VASP's single points, to correct its pressure), 4 runs (101 to 104 atoms): 5,736 to 6,115 s each on 4 vCPUs (AMD EPYC, Intel Xeon).", "r²SCAN+rVV10 relaxation in VASP, 6 runs (96 to 104 atoms): 186 to 464 s each on 16 vCPUs (AMD EPYC, Intel Xeon).", "r²SCAN response to a field in VASP, 4 runs (101 to 104 atoms): 757 to 1,587 s each on 16 vCPUs (AMD EPYC, Intel Xeon).", "r²SCAN+rVV10 force constants in VASP, 4 runs (101 to 104 atoms): 486 to 679 s each on 16 vCPUs (AMD EPYC, Intel Xeon).", "r²SCAN+rVV10 elastic constants in VASP, 6 runs (96 to 104 atoms): 682 to 1,216 s each on 16 vCPUs (AMD EPYC, Intel Xeon).", "HSE06 levels in VASP, 4 runs (101 to 104 atoms): 131 to 141 s each on 16 vCPUs (AMD EPYC).", "r²SCAN optical spectrum in VASP, 4 runs (101 to 104 atoms): 570 to 991 s each on 16 vCPUs (AMD EPYC).", "melt and quench on the learned potential PET-MAD-S 1.6, 2 runs (96 to 104 atoms): 3,591 to 3,910 s each on 4 vCPUs (Intel Xeon)."]}